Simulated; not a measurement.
{"formula": "La2Ni3AgSb4", "space_group": "P-4m2", "property": "plasma frequency and Fermi velocity", "method": {"name": "r²SCAN", "program": "The DFT code and BoltzTraP2 26.3.1", "known_error": "In our tests on 28 metals, its plasma frequencies missed the measured ones by 13% in the median and were mostly too high, most of all in the magnets Fe and FeSn, at 1.7 and 2.6 times the measured."}, "notes": ["BoltzTraP2 interpolated the bands from 1560 irreducible k-points. The sums over the Fermi surface are at 300 K, without spin–orbit coupling. The plasma frequency is Drude's, unscreened. All electrons are taken to have one mean free path λ, which isn't calculated. Correlations that make electrons heavier are left out."], "structure": {"cell": {"a": 4.573, "c": 10.208}, "sites": [["La", "2g", 0, 0.5, 0.2499], ["Ni", "1a", 0, 0, 0], ["Ni", "2g", 0, 0.5, 0.6126], ["Ag", "1b", 0.5, 0.5, 0], ["Sb", "1c", 0.5, 0.5, 0.5], ["Sb", "1d", 0, 0, 0.5], ["Sb", "2g", 0, 0.5, 0.859]], "relaxed_in": "r²SCAN", "starting_structure": "a calculated one from the Alexandria database"}, "values": {"plasma_frequency_eV": 3.12, "rms_fermi_velocity_1e5_m_per_s": 4.61, "resistivity_times_mean_free_path_1e-16_ohm_m2": 25.1, "lowest_plasma_frequency_eV": 2.7, "highest_plasma_frequency_eV": 3.31, "resistivity_times_mean_free_path_along_best_axis_1e-16_ohm_m2": 22.2, "resistivity_times_mean_free_path_along_worst_axis_1e-16_ohm_m2": 33.6}, "ground_state": {"method": "r²SCAN", "program": "dft", "energy_above_hull_meV_per_atom": 44, "magnetic_order": "none"}, "notes_on_the_results": {"notes": ["The plasma frequency is 3.31 eV in the ab plane and 2.70 along c, with a root mean square of 3.12. On their own k-mesh, these sums have 0.37 states per eV and atom at the Fermi level.", "The resistivity times λ is 22.2 × 10⁻¹⁶ Ω m² in the ab plane and 33.6 along c, with a harmonic mean of 25.1."]}, "run_times": {"this_property": ["r²SCAN single point with band energies (10 atoms, 216 k-points, bands at 50 k-points): 31 s on 4 vCPUs (AMD EPYC).", "r²SCAN single point with band energies, 9 runs (10 atoms, 216 k-points): from 12 s (bands at 105 k-points) to 51 s (bands at 780 k-points) on 16 vCPUs (AMD EPYC), summing to 5.9 min.", "BoltzTraP2, band interpolation and Boltzmann transport, 5 runs (10 atoms, 6 bands): from 3 s (50 irreducible k-points) to 19 s (1,560 irreducible k-points) on 4 vCPUs (AMD EPYC), summing to 36 s.", "Together these used 99 vCPU-minutes."]}}